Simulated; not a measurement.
{"formula": "Cu3NbSe2S2", "space_group": "Cmm2", "property": "point defect", "of": {"defect": "N on Se's site"}, "method": {"name": "r²SCAN supercell at one k-point, searched from several starting structures in PBEsol, corrected for its size, and set against HSE06's band edges", "program": "VASP 6.6.1, with our DFT code for the band edges and the permittivity, and pydefect 0.10.1 for the correction", "known_error": "Twenty-four acceptors' levels were 0.26 eV from measured ones on average, and mostly too deep; formation energies were 0.5 eV off for Schottky and Frenkel pairs, nearly all in halides, and a like calculation of neutral oxygen vacancies was 0.8 eV off."}, "notes": ["Charges from +3 to −1 were calculated, in a supercell of 48 atoms whose images lie 9.8 Å apart. There, at one mean-value k-point, away from Γ, VASP relaxed 14 defect structures with PBEsol, and then, with r²SCAN, the best at each charge that the defect held. A relaxation stops, often at its first step in the second functional, once it is predicted to gain under 4 meV more in the first or 8 meV in the second, and that gain is counted. One that runs out of steps may have up to 50 meV left. The size correction (after Kumagai and Oba) uses a static permittivity of 6.8 to 6.9 by axis.", "N₂ is taken as no richer than at 1000 K and 1 bar, and all else is at 0 K.", "The remaining notes are on the crystal's structure and ground state.", "r²SCAN puts Cu's and Ag's filled d levels too high, so such a compound's gap is typically 0.6 to 1.1 eV too narrow, and can close."], "caution": "Some of these results are doubtful; see the notes after them.", "values": {"host_band_gap_eV": 2.32, "stable_charges": [0, -1], "further_charges_may_be_stable": true, "transition_levels": [{"charges": "0/-1", "above_valence_band_eV": 0.32, "below_conduction_band_eV": 2.0, "kind": "probably a shallow acceptor"}], "formation_energy_with_fermi_level_at_valence_band_top_eV": {"0": 3.42, "-1": 3.74}, "formation_energy_with_fermi_level_in_mid_gap_eV": 2.58, "growth_for_these_energies": {"favours_the_defect": "most", "chemical_potentials_from_elements_at_0_K_eV": {"N": -1.03, "Se": -0.65}, "in_equilibrium_with": ["elemental Cu", "N₂ gas at 1000 K and 1 bar", "solid Cu₂Nb₃S₆ from our own calculations"]}, "unpaired_electrons": {"0": 1, "-1": 0}}, "structure": {"cell": {"a": 7.763, "b": 8.004, "c": 5.568}, "sites": [["Cu", "2a", 0, 0, 0], ["Cu", "4c", 0.25, 0.25, 0.4815], ["Nb", "2a", 0, 0, 0.4952], ["Se", "4d", 0.2585, 0, 0.7445], ["S", "4e", 0, 0.2344, 0.2519]], "relaxed_in": "r²SCAN", "starting_structure": "a calculated one from the Materials Project"}, "ground_state": {"method": "r²SCAN", "program": "our DFT code", "energy_above_hull_meV_per_atom": 0, "magnetic_order": "none"}, "notes_on_the_results": {"notes": ["Aligned by the mean electrostatic potential, HSE06's valence-band top lies 0.52 eV below r²SCAN's, and its conduction-band bottom 0.16 eV above r²SCAN's, whose gap is 1.63 eV with the supercell's settings. Unless it is said below, a deep level stays put while those edges move, so its depth changes by that edge's shift.", "At a charge of +1 and 0 the hole has a wide orbital made of the band's own states, so that hole's energy is counted from the valence-band top, and moves with it from r²SCAN to HSE06. It isn't clear whether one of its orbitals shifts with a band edge from r²SCAN to HSE06, which leaves its donor level (between 2.00 and 2.32 eV below the conduction-band bottom) unsettled.", "At a charge of −1, it has 1 Nb at 1.88 Å and 3 Cu at 2.06 Å, where Se had 1 Nb at 2.44 Å and 3 Cu at 2.47 Å, and lies 0.6 Å off the site. At a charge of 0, with one unpaired electron and 45% of the atoms' spin on two Cu, one Se, one N and one S, it has 1 Nb at 1.89 Å and 3 Cu at 2.05 Å, where Se had 1 Nb at 2.44 Å and 3 Cu at 2.47 Å, and lies 0.6 Å off the site. At a charge of +1, with two unpaired electrons, it has 1 Nb at 1.90 Å and 3 Cu at 2.00 to 2.02 Å, where Se had 1 Nb at 2.44 Å and 3 Cu at 2.47 Å, and lies 0.6 Å off the site.", "The following capture's numbers are only for information, and aren't settled, since a carrier has a wide orbital, which so small a cell confines. At a charge of 0 the defect can capture an electron from the conduction-band bottom, which frees 2.00 eV. The atoms then move, by 1.1 amu^½ Å in mass-weighted distance, and give 0.04 eV to phonons, so the emission peaks at 1.95 eV. They relax too little within the cell for the phonons' energy to be told from noise, but by a classical estimate the band is 0.11 eV wide at half its height at 300 K. As it came, that energy is 31 meV, for a Huang–Rhys factor of 1.4, which is only for information. The two states' parabolas cross 21.8 eV up, which is the classical barrier to capture without light. Any error in HSE06's gap passes into these energies.", "The energy at a charge of +1 turns on whether one of its orbitals shifts with a band edge from r²SCAN to HSE06, so neither that nor its levels are settled. Whether a charge more positive than 0 is stable isn't known, since that turns on an energy that this method can't give.", "These numbers aren't settled, and are only for information. With the Fermi level at the valence-band top, the formation energy came out at 3.10 eV at a charge of +1. Counted from the valence-band top, the runs put the level (+1/0) at 0.32 eV.", "The level (0/−1) is probably shallow, since nearly all of its depth is the correction for the cell's size. Each charge's spin was chosen at a k-point that splits degenerate levels, and in PBEsol unless another came close there, so a higher one may be the true one. Only the nearest neighbours are listed, so longer bonds may be left out."]}, "run_times": {"this_property": ["Our DFT code, r²SCAN single point (8 atoms, 48 k-points): 9 s on 4 vCPUs (AMD EPYC).", "Our DFT code, HSE06 single point with band energies (8 atoms, 54 k-points, bands at 7 k-points): 76 s on 16 vCPUs (AMD EPYC).", "Our DFT code, r²SCAN single point with band energies (8 atoms, 108 k-points, bands at 4 k-points): 10 s on 4 vCPUs (AMD EPYC).", "Our DFT code, r²SCAN DFPT Γ-point phonons, permittivity and Born charges with their ground state (8 atoms, 96 k-points, further k-points of its own for the field's response): 42 s on 16 vCPUs (AMD EPYC).", "pydefect, finite-size charge corrections, 17 runs: 2 to 3 s each on 4 vCPUs, summing to 36 s.", "Its runs, timed or not, include those on the perfect crystal, and any on an element, but not those behind its hull of competing phases."]}}